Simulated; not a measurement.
{"formula": "Ti3FeRh2", "space_group": "Cmmm", "property": "magnetocrystalline anisotropy and orbital moments", "method": {"name": "r²SCAN with spin–orbit coupling, in the projected form, by second variation, summed by tetrahedra", "program": "dft", "known_error": "On 20 ferromagnetic metals in our tests, given their measured structures and orders, it had the measured easy direction for 16 and the anisotropy constant within a factor of two for 10, but another order can reverse its sign. r²SCAN has no unique form for spins that can tilt. On 60 random magnets with small cells, in the DFT code but with smearing, older PAW data and coarser k-meshes, the spin–orbit part in its multicollinear form, which we trust less, differed from the projected form's by a median of 21%, and had the other sign for 6. In the projected form, second variation came within 10% of self-consistent runs for 56 of the 58 of those that had both."}, "notes": ["The anisotropy is for 0 K, and includes the dipolar energy. We haven't tested the orbital moments against measurements.", "An element's sites are numbered as they come in the structure.", "The remaining notes are on the crystal's structure and ground state.", "r²SCAN puts the magnetic metals Cr, Fe and Co too low in energy beside many of their compounds, so one that has been made can seem unstable, most of all where that element is among its competing phases.", "r²SCAN can give a metal moments that are too large, or that the real one lacks, and can choose the wrong order."], "structure": {"cell": {"a": 4.333, "b": 12.981, "c": 3.054}, "sites": [["Ti", "2a", 0, 0, 0], ["Ti", "4i", 0, 0.3408, 0], ["Fe", "2c", 0.5, 0, 0.5], ["Rh", "4j", 0, 0.1687, 0.5]], "relaxed_in": "r²SCAN", "starting_structure": "a calculated one, made by putting other elements into a structure from the Materials Project or the Crystallography Open Database and relaxing it with the learned potential PET-OMat"}, "values": {"anisotropy_constant_MJ_per_m3": 0.1, "anisotropy_energy_meV_per_magnetic_atom": 0.055, "easy_axis": "c", "hard_axis": "b", "direction_is_clear_of_the_k_point_error": true, "spin_magnetisation_T": 0.15, "orbital_moments_μB": {"spins along c": {"Ti1": -0.01, "Ti2": -0.01, "Fe": 0.026, "Rh": 0.014}, "spins along a": {"Ti1": -0.005, "Ti2": -0.009, "Fe": 0.025, "Rh": 0.012}}}, "ground_state": {"method": "r²SCAN", "program": "dft", "energy_above_hull_meV_per_atom": 17, "magnetic_order": "ferromagnetic"}, "notes_on_the_results": {"notes": ["Spin–orbit coupling is added to the collinear state by second variation. In r²SCAN the spin moments within atomic spheres are Ti1 −0.33, Ti2 −0.21, Fe 1.90, Rh 0.20 μB. The magnetic atoms are taken to be those of Fe.", "The easiest direction is c. Spins along a cost 0.055 meV per magnetic atom more, and along b, the hardest, 0.069. The barrier between the first two is K = 0.102 MJ/m³, to within about 0.033 from the k-points and how they are summed.", "In meV per magnetic atom, the energy along a less that along c is made of +0.059 from spin–orbit coupling in second variation with smearing, −0.013 from removing the smearing and +0.009 from the dipolar fields between the atoms (without a sample's shape). Half the change in each element's spin–orbit energy is Ti +0.001, Fe +0.002, Rh +0.054. That splits what two elements cause together equally between them, and would add up to the first part if second order were exact.", "Orbital moments are means over a site's atoms, projected on orthogonalised (Löwdin) atomic orbitals, in second variation, and positive where parallel to the atom's spin.", "The anisotropy field 2|K|/M would be 1.70 T and the hardness 2.37, but no field, magnetic hardness or energy product is given as a value where μ₀M is under 0.2 T.", "The dipolar part is summed over the spin density of the run without spin–orbit coupling. It leaves out each atom's field on itself, taking an atom to be all the points that lie nearest to it. With touching spheres as the atoms, it would be +0.008 meV per magnetic atom, in place of +0.009.", "In its projected form, r²SCAN sees the spin density only along the direction that is being tested, so a tilt of the spins away from that direction has no exchange field.", "The finest k-mesh has 3,840 points. The directions' energies are summed on it by tetrahedra, which have no smearing but converge more slowly with the k-mesh. The density, the spin and orbital moments and the elements' shares have a Gaussian smearing of 0.1 eV. The PAW data and the cutoff, of 561 eV, are the defaults of the DFT code."]}, "run_times": {"this_property": ["r²SCAN single point (6 atoms, 480 k-points, spin-polarised): 33 s on 4 vCPUs (Intel Xeon).", "NumPy and SciPy, dipolar sum over the spin density: 4 s on 4 vCPUs (Intel Xeon).", "r²SCAN single point with force-theorem magnetic anisotropy, continued from the converged state (6 atoms, 480 k-points, 3,840-point k-mesh for the non-self-consistent bands, spin-polarised): 4.3 min on 4 vCPUs (Intel Xeon).", "Together these used 20 vCPU-minutes."]}}